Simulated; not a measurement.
{"formula": "Ca2Sb2S5", "space_group": "P2_1/c", "property": "point defect", "of": {"defect": "N on S's site", "site": ["S", "4e", 0.4998, 0.0111, 0.6534]}, "method": {"name": "HSE06 supercell at one k-point, with the atoms held where r²SCAN+rVV10 left them after a search in PBEsol, and corrected for its size", "program": "VASP 6.6.1, with our DFT code for the band gap and the permittivities, and pydefect 0.10.1 for the correction"}, "notes": ["The remaining notes are on the crystal's structure and ground state.", "The gap in r²SCAN+rVV10 is typically 20 to 30% too narrow, by our tests."], "caution": "Some of these results are doubtful; see the notes after them.", "values": {"host_band_gap_eV": 2.14, "stable_charges": null, "transition_levels": [{"charges": "+3/+2", "above_valence_band_eV": null, "below_conduction_band_eV": null}, {"charges": "+2/+1", "above_valence_band_eV": null, "below_conduction_band_eV": null}, {"charges": "+1/-1", "above_valence_band_eV": null, "below_conduction_band_eV": null}]}, "structure": {"cell": {"a": 15.04, "b": 5.689, "c": 11.33, "beta": 111.17}, "sites": [["Ca", "4e", 0.1059, 0.2211, 0.3068], ["Ca", "4e", 0.3342, 0.231, 0.1672], ["Sb", "4e", 0.124, 0.7421, 0.5721], ["Sb", "4e", 0.3846, 0.6596, 0.9467], ["S", "4e", 0.0976, 0.7225, 0.2754], ["S", "4e", 0.1209, 0.191, 0.0633], ["S", "4e", 0.2983, 0.7309, 0.1581], ["S", "4e", 0.3044, 0.2206, 0.4033], ["S", "4e", 0.4998, 0.0111, 0.6534]], "relaxed_in": "r²SCAN+rVV10", "starting_structure": "a measured one from the Crystallography Open Database"}, "ground_state": {"method": "r²SCAN+rVV10", "program": "our DFT code", "energy_above_hull_meV_per_atom": 1, "magnetic_order": "none"}, "notes_on_the_results": {"notes": ["Charges from +3 to −1 were calculated, in a supercell of 72 atoms whose images lie 11.4 Å apart. There, at one mean-value k-point, away from Γ, VASP relaxed 19 defect structures with PBEsol, and then, with r²SCAN+rVV10, the best at each charge that the defect held. A relaxation stops, often at its first step in the second functional, once it is predicted to gain under 4 meV more in the first or 8 meV in the second, and that gain is counted. One that runs out of steps may have up to 50 meV left. The size correction (after Kumagai and Oba) uses a static permittivity of 12.1 to 19.0 by axis. Of three sites it is on the one that is lowest at a charge of −1, by 0.54 and 0.58 eV in PBEsol. Its other charges were started only there, and on another site its levels may differ. Of the five sites that S has, only three were calculated.", "VASP then ran HSE06 on four of the defect's structures and on the perfect cell, with the atoms held. Those are the states that were stable in r²SCAN or might become so, and the hybrid hasn't tested any other charge. The valence-band top is the perfect cell's highest level, moved by r²SCAN's step from its k-point to the true top, and the gap of 2.1 eV is HSE06's by our DFT code. These values leave out spin–orbit coupling, which narrows the ground state's gap by 0.05 eV.", "As the Fermi level rises through the gap, the defect's charge seems to go from +3 to +2, then +1, then −1. (+3/+2) isn't settled, and came out 0.09 eV above the valence-band top and 2.05 eV below the conduction-band bottom. (+2/+1) isn't settled, and came out 0.19 eV above the valence-band top and 1.95 eV below the conduction-band bottom. (+1/−1) isn't settled: at a charge of 0, the search for a trapped hole found only one that has at most a quarter of its orbital on any one atom, and whose depth this method can't give. Such a carrier can still be a small polaron that one atom shares with its neighbours. By r²SCAN or r²SCAN+rVV10, with the self-interaction taken out, most that we examined had over two thirds of their orbital on seven atoms. Whatever that state's energy, the charges +1 and −1 cross 0.38 eV above the valence-band top and 1.77 eV below the conduction-band bottom, so the acceptor level is at least that deep. The charge of +1 may not be stable at all, since the state at a charge of 0 may lie lower.", "Counting from the valence-band top, the study from r²SCAN+rVV10's energies, in the same gap, has (+3/+2) at 0.05 eV; (+2/−1) unsettled at 0.19 eV. Not all of that study's levels are settled.", "At a charge of −1, it has 2 Sb at 2.08 Å and 2 Ca at 2.56 Å, where S had 2 Sb at 2.54 Å and 2 Ca at 2.94 Å. At a charge of +1, it has 1 S at 1.67 Å, 1 Sb at 2.06 Å and 1 Ca at 2.28 Å, where S had 2 Sb at 2.54 Å and 2 Ca at 2.94 Å (of which 1 Ca is now 4.75 Å away and 1 Sb is now 4.75 Å away), and lies 2.1 Å off the site. At a charge of +2, with one unpaired electron and 55% of the atoms' spin on one N and one S, it has 1 S at 1.61 Å, 1 Sb at 2.11 Å and 1 Ca at 2.36 Å, where S had 2 Sb at 2.54 Å and 2 Ca at 2.94 Å (of which 1 Ca is now 4.76 Å away and 1 Sb is now 4.74 Å away), and lies 2.2 Å off the site. At a charge of +3, with two unpaired electrons and 72% of the atoms' spin on one N and one S, it has 1 S at 1.58 Å, 1 Sb at 2.34 Å and 1 Ca at 2.42 Å, where S had 2 Sb at 2.54 Å and 2 Ca at 2.94 Å (of which 1 Ca is now 4.65 Å away and 1 Sb is now 4.73 Å away), and lies 2.1 Å off the site.", "At a charge of +3, HSE06 leaves a force of 0.8 eV/Å, net of any in the perfect cell, on an atom, so that state might gain up to some tenths of an eV by relaxing.", "That near the valence-band top, and at so high a charge, (+3/+2) and (+2/+1) may not lie in the gap at all, given the error of the correction for the cell's size.", "Each charge's spin was chosen at a k-point that splits degenerate levels, and in PBEsol unless another came close there, so a higher one may be the true one. At a charge of +1, +2 and +3 it has moved so far that it is really an interstitial beside a vacancy. Only the nearest neighbours are listed, so longer bonds may be left out.", "In r²SCAN another spin lay about as low at a charge of +3. The hybrid wasn't run with that spin, so such a charge may be more stable than it seems here."], "on_the_method": {"known_error": "Only two deep acceptors' levels were checked, which were 0.06 and 0.13 eV deeper than measured."}}, "run_times": {"this_property": ["Our DFT code, r²SCAN single point (36 atoms, 12 k-points): 28 s on 4 vCPUs (AMD EPYC).", "Our DFT code, r²SCAN single point (36 atoms, 48 k-points): 23 s on 16 vCPUs (AMD EPYC).", "Our DFT code, r²SCAN single point with band energies, 6 runs (36 atoms, 12 k-points): from 13 s (bands at 10 k-points) to 52 s (bands at 60 k-points) on 16 vCPUs (AMD EPYC), summing to 2.6 min.", "Our DFT code, HSE06 single point with band energies (36 atoms, 12 k-points, bands at 2 k-points): 3.6 min on 32 vCPUs (Intel Xeon).", "Our DFT code, r²SCAN single point with band energies (36 atoms, 30 k-points, bands at 4 k-points): 25 s on 16 vCPUs (Intel Xeon).", "Our DFT code, r²SCAN DFPT Γ-point phonons, permittivity and Born charges with their ground state (36 atoms, 18 k-points): 92 min on 16 vCPUs (Intel Xeon).", "pydefect, finite-size charge corrections, 32 runs: 2 to 5 s each on 4 vCPUs, summing to 77 s.", "Its runs, timed or not, include those on the perfect crystal, and the semilocal search for the defect's structures."]}}